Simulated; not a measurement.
{"formula": "RhPdPt2", "space_group": "P4/mmm", "property": "magnetic ordering temperature, exchange couplings and magnons", "method": {"name": "r²SCAN linear response, with a classical Monte Carlo", "program": "The DFT code and UppASD 6.0.2"}, "notes": ["The spins are turned slightly, with all the electrons free to relax, and the energy is mapped on E = −Σ J e·e over pairs of unit vectors, so a positive J favours parallel spins.", "The Curie–Weiss temperature is much rougher than an ordering temperature, and can have the wrong sign where couplings compete.", "A coupling's neighbours are the number of such pairs that an atom of its first site has, on average.", "The values leave out spin–orbit coupling.", "The remaining notes are on the crystal's structure and ground state.", "The magnetic orders were compared without spin–orbit coupling, which is strong on Rh, and can change which is lowest.", "r²SCAN can give a metal moments that are too large, or that the real one lacks, and can choose the wrong order."], "caution": "Some of these results are doubtful; see the notes after them.", "values": {"curie_temperature_K": 432, "mean_field_temperature_K": 671, "curie_weiss_temperature_K": 614, "model_keeps_the_order": true, "magnon_bandwidth_meV": 885, "spin_wave_stiffness_meV_Å2": 408, "exchange_stiffness_pJ_per_m": 6.1, "mean_spins_with_what_they_induce_μB": {"Rh": 1.13, "Pd": 0.31, "Pt": 0.38}, "chief_couplings": [{"pair": "Rh–Pt", "distance_Å": 2.73, "neighbours": 8, "J_meV": 18.3}, {"pair": "Rh–Pt", "distance_Å": 4.75, "neighbours": 16, "J_meV": 2.1}, {"pair": "Rh–Rh", "distance_Å": 2.75, "neighbours": 4, "J_meV": 27.3}, {"pair": "Rh–Rh", "distance_Å": 5.5, "neighbours": 4, "J_meV": -5.0}, {"pair": "Pd–Pd", "distance_Å": 2.75, "neighbours": 4, "J_meV": 5.7}, {"pair": "Pt–Pt", "distance_Å": 2.75, "neighbours": 4, "J_meV": 7.0}, {"pair": "Pt–Pt", "distance_Å": 3.84, "neighbours": 1, "J_meV": -1.9}, {"pair": "Pd–Pt", "distance_Å": 2.8, "neighbours": 8, "J_meV": 5.3}]}, "structure": {"cell": {"a": 2.75, "c": 7.875}, "sites": [["Rh", "1a", 0, 0, 0], ["Pd", "1b", 0, 0, 0.5], ["Pt", "2h", 0.5, 0.5, 0.2436]], "relaxed_in": "r²SCAN", "starting_structure": "a calculated one from the Alexandria database"}, "ground_state": {"method": "r²SCAN", "program": "dft", "energy_above_hull_meV_per_atom": 0, "magnetic_order": "ferromagnetic"}, "notes_on_the_results": {"notes": ["In this calculation it is a metal.", "All of one atom's couplings add up to: Rh +254, Pd +84.9, Pt +126 meV. The model fades them out between 12 and 24 Å, and each sum is of the faded ones, though the chief couplings are given whole.", "In the model this order is stable against every small turn, so no spiral, canting or other order lies lower.", "Moments this small change their size as they turn, which the model leaves out, so the temperatures may be wrong by a factor of two or more. Couplings that oppose this order cancel 32% of those that favour it. The Monte Carlo's figure is sensitive to errors in that share.", "The magnons are from linear spin-wave theory without anisotropy. Their stiffness is the geometric mean of three principal values that run from 350 to 550 meV Å². The higher magnons would be broadened by the electrons' spin flips. The model holds these small moments at a fixed size, so its magnons may be far off.", "The response is on a k-mesh of 1,600 points, with a smearing of 0.1 eV.", "A metal's distant couplings converge slowly. In our test on 142 metals of up to 16 atoms, by the force theorem, a k-mesh 1.5 times as fine, with the couplings faded out by 36 Å, changed the mean-field temperature by a median 1%. It changed those stiffnesses and magnon speeds that we would give as values by a median 3%, and one in ten by over 14%, and it reversed the order's stability against small turns in 9 of the metals."]}, "run_times": {"this_property": ["r²SCAN single point (4 atoms, 256 k-points, spin-polarised, light settings): 9 s on 4 vCPUs (AMD EPYC).", "r²SCAN single point with exchange couplings (4 atoms, 1,600 k-points, spin-polarised): 5.8 min on 8 vCPUs (Intel Xeon).", "UppASD, classical Heisenberg Monte Carlo temperature scan with the model's ground state and spin waves (4 spins and 7,812 couplings per cell, supercells of some thousands of spins): 14 min on 4 vCPUs (Intel Xeon).", "Together these used 1.7 vCPU-hours."]}}